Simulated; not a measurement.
{"formula": "Li4Cu3AcF12", "space_group": "Im-3", "property": "magnetic ordering temperature, exchange couplings and magnons", "method": {"name": "r²SCAN linear response, with a classical Monte Carlo", "program": "The DFT code and UppASD 6.0.2", "known_error": "Our tests had too few crystals with such spins to give its error, but a weak ferromagnet's temperature can be over ten times too high."}, "notes": ["These values belong to the calculated collinear order, which may well not be the real one, and another order would have others.", "The spins are turned slightly, with all the electrons free to relax, and the energy is mapped on E = −Σ J e·e over pairs of unit vectors, so a positive J favours parallel spins.", "The response is on a k-mesh of 512 points, with 212 empty bands and a smearing of 0.1 eV.", "The response leaves out the U with which the crystal was relaxed.", "The Curie–Weiss temperature is much rougher than an ordering temperature, and can have the wrong sign where couplings compete.", "The values leave out spin–orbit coupling.", "The remaining notes are on the crystal's structure and ground state.", "r²SCAN+U can choose the wrong magnetic order, or give one to a crystal that really has none."], "caution": "Some of these results are doubtful; see the notes after them.", "values": {"curie_temperature_K": null}, "structure": {"cell": {"a": 7.504}, "sites": [["Li", "8c", 0.25, 0.25, 0.25], ["Cu", "6b", 0, 0.5, 0.5], ["Ac", "2a", 0, 0, 0], ["F", "24g", 0, 0.1755, 0.3033]], "relaxed_in": "r²SCAN+U (U = 3 eV on Cu)", "starting_structure": "a calculated one from the Alexandria database"}, "ground_state": {"method": "r²SCAN+U", "program": "dft", "energy_above_hull_meV_per_atom": 39, "magnetic_order": "ferromagnetic", "kind_of_order_is_decided_in_this_method": false}, "notes_on_the_results": {"notes": ["This response gave KCuF₃ over four times its measured temperature, so for a fluoride with spins on Cu none of the figures below is given as a value.", "An oxide or a halide without a gap is often a false metal, whose couplings can be far from the real crystal's.", "In this calculation it is a metal. Its spins are Cu 0.67 μB, with what they induce around them.", "The chief couplings in meV, each with the first atom's number of such neighbours: Cu–Cu 0.00 (4 at 3.75 Å), +0.05 (8 at 5.31 Å), +0.06 (2 at 7.50 Å), 0.00 (4 at 7.50 Å).", "All of one atom's couplings add up to: Cu +0.57 meV. The model fades them out between 7 and 14 Å, and each sum is of the faded ones, though the chief couplings are given whole.", "In the model this order is stable against every small turn, so no spiral, canting or other order lies lower.", "In a classical Monte Carlo (UppASD) it orders at 1.8 K, against 2.2 K in mean field. Moments this small change their size as they turn, which the model leaves out, so the temperatures may be wrong by a factor of two or more. The Curie–Weiss temperature is +2.2 K.", "Magnons, by UppASD's linear spin-wave theory without anisotropy: their band is 2.1 meV wide, and the stiffness D of ħω = Dq² is 10 meV Å². That is an exchange stiffness A of 0.04 pJ/m. The higher magnons would be broadened by the electrons' spin flips. The model holds these small moments at a fixed size, so its magnons may be far off.", "The remaining notes are on the crystal's structure and ground state.", "The lowest calculated mixture of competing phases rests on the fitted energy of Cu, with which that metal's compounds are usually off by 0.1 eV for each of its atoms, and seldom by over 0.3. Alloys and other metal-rich compounds of Cu are left out in r²SCAN+U, and one of them might lower the mixture.", "The magnetic order is undecided, since the lowest states are too close to rank with confidence.", "The ground state's Fermi level lies less than 0.1 eV above a gap of about 2.9 eV, with 1 electron between them for every 20 atoms, and less than 0.1 eV below a gap of about 2.7 eV, with 2 holes between them for every 20 atoms. A functional without exact exchange, or a high symmetry, can spread out a carrier that the real crystal traps.", "The crystal comes out as a metal with its U, which suits insulators: a U favours moments, and an order of charges or orbitals that would open a gap can be missed."]}, "run_times": {"this_property": ["r²SCAN single point (20 atoms, 5×5×5 k-mesh, spin-polarised, light settings): 28 s on 4 vCPUs (Intel Xeon).", "r²SCAN single point with exchange couplings (20 atoms, 8×8×8 k-mesh, spin-polarised): 12 min on 16 vCPUs (Intel Xeon).", "UppASD, classical Heisenberg Monte Carlo temperature scan with the model's ground state and spin waves (3 spins and 231 couplings per cell, supercells of some thousands of spins): 15 s on 16 vCPUs (Intel Xeon).", "Together these used 3.3 vCPU-hours."]}}